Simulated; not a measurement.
{"series": "a proton that crosses the interface in a stack of SiO₂ on strained Si₀.₇₅Ge₀.₂₅(001)", "what_changes": "the site", "about": "These values are gathered from the members' own records, and the series may have further members that aren't given here. A pair of members is compared in the methods that have both. The methods disagree on it if two put it in opposite orders, each by more than any stated margin, and it's otherwise too close to tell if one is within that margin. Signs are counted likewise. A percentage is null where the mean size is within the margin. Agreement between methods doesn't show that they're right.", "quantities": [{"quantity": "the barrier from the start, in eV", "methods_and_checks": ["Plane-wave PAW DFT, with waves that fade out about a cutoff of 510 eV and end at 561, the one k-point (¼, ¼, ¼) and 0.01 eV of Gaussian smearing. A learned potential proposed each route, and r²SCAN and HSE06 each relaxed its ends and its elastic band, unless a member's note says otherwise. The other hybrids are single points on HSE06's path, and the other functionals on r²SCAN's. Each member has its own lowest route, so the partner atoms can differ, as well as what the series changes. A route has a start and an end. Each is this route's own local minimum, with the reactants or the products side by side, and their lowest form can lie well under it. Against 10 measured activation energies of H₂'s reaction with dangling bonds and of the H's loss, with zero-point terms, HSE06 was 0.35 eV off on average (16% of their size). That missed our marks, but beat predicting no change between like cases. The others' mean misses were: HISS 0.36 eV (17%), r²SCAN 0.39 eV (18%). At the Si and Ge of a channel, its barriers counted from H₂ in the gas were on average 0.33 eV too low (21%), and its energies to free an H atom 0.48 eV too high (18%). Some of the measured barriers count from H₂ dissolved in the oxide, which could move that first error by 0.1 eV (6%) either way. Those are all in Si, SiGe, SiC or SiO₂, and no other material's, passivant's or step's energy was checked. On SiO₂ on strained Si₀.₇₅Ge₀.₂₅(001): The disorder of so small a cell leaves a built-in field of about 0.5 V/nm in the film, in HSE06, which shifts its levels with depth. The alloy's order has two planes of pure Si and two of half Ge in turn, which a trend with depth will follow. The three planes beside interface 2 have no Ge."], "members": [{"member": "one of the stack's own O atoms, at O144, 0.3 Å into the Si₀.₇₅Ge₀.₂₅ from interface 1, strained Si₀.₇₅Ge₀.₂₅(001) under SiO₂", "note": "In HSE06 the path passes a well of at least 0.31 eV, so it is more than one step, and only one of its tops was climbed.", "HSE06": 1.7, "HISS": 1.9, "r²SCAN": 1.74}, {"member": "one of the stack's own O atoms, at O155, 0.5 Å into the amorphous SiO₂ from interface 2, strained Si₀.₇₅Ge₀.₂₅(001) under SiO₂", "note": "In HSE06 and r²SCAN the program warned that an end may lie above its minimum, which would make the barrier from it too low. In HSE06 the path passes a well of at least 0.31 eV, so it is more than one step, and only one of its tops was climbed. In r²SCAN another route's start, with the reactants placed otherwise, lies 0.17 eV under this one's, so the barrier from there is that much higher.", "HSE06": 1.29, "HISS": 1.5, "r²SCAN": 1.26}, {"member": "one of the stack's own O atoms, at O190, 0.5 Å into the amorphous SiO₂ from interface 1, strained Si₀.₇₅Ge₀.₂₅(001) under SiO₂", "note": "In r²SCAN another route's start, with the reactants placed otherwise, lies 0.11 eV under this one's, so the barrier from there is that much higher.", "HSE06": 1.43, "HISS": 1.6, "r²SCAN": 1.45}, {"member": "one of the stack's own O atoms, at O205, 0.2 Å into the Si₀.₇₅Ge₀.₂₅ from interface 2, strained Si₀.₇₅Ge₀.₂₅(001) under SiO₂", "note": "In HSE06 the path passes a well of at least 0.60 eV, so it is more than one step, and only one of its tops was climbed. In r²SCAN the path passes a well of at least 0.59 eV, so it is more than one step, and only one of its tops was climbed.", "HSE06": 1.59, "HISS": 1.81, "r²SCAN": 1.62}], "agreement": {"margin": 0.05, "all methods": {"on_each_member's_sign": {"agree": 4, "disagree": 0}, "on_each_pair's_order": {"agree": 6, "disagree": 0}}, "HISS against HSE06": {"on_each_member's_sign": {"agree": 4, "disagree": 0}, "on_each_pair's_order": {"agree": 6, "disagree": 0}, "mean_difference": 0.2, "mean_absolute_difference_as_percent_of_the_mean_size": 13.3, "mean_absolute_difference_in_changes_between_members_as_percent_of_their_mean_size": 11.5}, "r²SCAN against HSE06": {"on_each_member's_sign": {"agree": 4, "disagree": 0}, "on_each_pair's_order": {"agree": 6, "disagree": 0}, "mean_difference": 0.015, "mean_absolute_difference_as_percent_of_the_mean_size": 2.0, "mean_absolute_difference_in_changes_between_members_as_percent_of_their_mean_size": 15.8}}}, {"quantity": "the reverse barrier, in eV", "methods_and_checks": ["Plane-wave PAW DFT, with waves that fade out about a cutoff of 510 eV and end at 561, the one k-point (¼, ¼, ¼) and 0.01 eV of Gaussian smearing. A learned potential proposed each route, and r²SCAN and HSE06 each relaxed its ends and its elastic band, unless a member's note says otherwise. The other hybrids are single points on HSE06's path, and the other functionals on r²SCAN's. Each member has its own lowest route, so the partner atoms can differ, as well as what the series changes. A route has a start and an end. Each is this route's own local minimum, with the reactants or the products side by side, and their lowest form can lie well under it. Against 10 measured activation energies of H₂'s reaction with dangling bonds and of the H's loss, with zero-point terms, HSE06 was 0.35 eV off on average (16% of their size). That missed our marks, but beat predicting no change between like cases. The others' mean misses were: HISS 0.36 eV (17%), r²SCAN 0.39 eV (18%). At the Si and Ge of a channel, its barriers counted from H₂ in the gas were on average 0.33 eV too low (21%), and its energies to free an H atom 0.48 eV too high (18%). Some of the measured barriers count from H₂ dissolved in the oxide, which could move that first error by 0.1 eV (6%) either way. Those are all in Si, SiGe, SiC or SiO₂, and no other material's, passivant's or step's energy was checked. On SiO₂ on strained Si₀.₇₅Ge₀.₂₅(001): The disorder of so small a cell leaves a built-in field of about 0.5 V/nm in the film, in HSE06, which shifts its levels with depth. The alloy's order has two planes of pure Si and two of half Ge in turn, which a trend with depth will follow. The three planes beside interface 2 have no Ge."], "members": [{"member": "one of the stack's own O atoms, at O144, 0.3 Å into the Si₀.₇₅Ge₀.₂₅ from interface 1, strained Si₀.₇₅Ge₀.₂₅(001) under SiO₂", "note": "In HSE06 the path passes a well of at least 0.31 eV, so it is more than one step, and only one of its tops was climbed.", "HSE06": 1.53, "HISS": 1.69, "r²SCAN": 1.45}, {"member": "one of the stack's own O atoms, at O155, 0.5 Å into the amorphous SiO₂ from interface 2, strained Si₀.₇₅Ge₀.₂₅(001) under SiO₂", "note": "In HSE06 and r²SCAN the program warned that an end may lie above its minimum, which would make the barrier from it too low. In HSE06 the path passes a well of at least 0.31 eV, so it is more than one step, and only one of its tops was climbed. In r²SCAN another route's start, with the reactants placed otherwise, lies 0.17 eV under this one's, so the barrier from there is that much higher.", "HSE06": 1.19, "HISS": 1.33, "r²SCAN": 1.02}, {"member": "one of the stack's own O atoms, at O190, 0.5 Å into the amorphous SiO₂ from interface 1, strained Si₀.₇₅Ge₀.₂₅(001) under SiO₂", "note": "In r²SCAN another route's start, with the reactants placed otherwise, lies 0.11 eV under this one's, so the barrier from there is that much higher.", "HSE06": 1.36, "HISS": 1.48, "r²SCAN": 1.25}, {"member": "one of the stack's own O atoms, at O205, 0.2 Å into the Si₀.₇₅Ge₀.₂₅ from interface 2, strained Si₀.₇₅Ge₀.₂₅(001) under SiO₂", "note": "In HSE06 the path passes a well of at least 0.60 eV, so it is more than one step, and only one of its tops was climbed. In r²SCAN the path passes a well of at least 0.59 eV, so it is more than one step, and only one of its tops was climbed.", "HSE06": 1.64, "HISS": 1.81, "r²SCAN": 1.54}], "agreement": {"margin": 0.05, "all methods": {"on_each_member's_sign": {"agree": 4, "disagree": 0}, "on_each_pair's_order": {"agree": 6, "disagree": 0}}, "HISS against HSE06": {"on_each_member's_sign": {"agree": 4, "disagree": 0}, "on_each_pair's_order": {"agree": 6, "disagree": 0}, "mean_difference": 0.148, "mean_absolute_difference_as_percent_of_the_mean_size": 10.3, "mean_absolute_difference_in_changes_between_members_as_percent_of_their_mean_size": 11.2}, "r²SCAN against HSE06": {"on_each_member's_sign": {"agree": 4, "disagree": 0}, "on_each_pair's_order": {"agree": 6, "disagree": 0}, "mean_difference": -0.115, "mean_absolute_difference_as_percent_of_the_mean_size": 8.0, "mean_absolute_difference_in_changes_between_members_as_percent_of_their_mean_size": 18.4}}}, {"quantity": "the reaction energy, in eV", "methods_and_checks": ["Plane-wave PAW DFT, with waves that fade out about a cutoff of 510 eV and end at 561, the one k-point (¼, ¼, ¼) and 0.01 eV of Gaussian smearing. A learned potential proposed each route, and r²SCAN and HSE06 each relaxed its ends and its elastic band, unless a member's note says otherwise. The other hybrids are single points on HSE06's path, and the other functionals on r²SCAN's. Each member has its own lowest route, so the partner atoms can differ, as well as what the series changes. A route has a start and an end. Each is this route's own local minimum, with the reactants or the products side by side, and their lowest form can lie well under it. Against 10 measured activation energies of H₂'s reaction with dangling bonds and of the H's loss, with zero-point terms, HSE06 was 0.35 eV off on average (16% of their size). That missed our marks, but beat predicting no change between like cases. The others' mean misses were: HISS 0.36 eV (17%), r²SCAN 0.39 eV (18%). At the Si and Ge of a channel, its barriers counted from H₂ in the gas were on average 0.33 eV too low (21%), and its energies to free an H atom 0.48 eV too high (18%). Some of the measured barriers count from H₂ dissolved in the oxide, which could move that first error by 0.1 eV (6%) either way. Those are all in Si, SiGe, SiC or SiO₂, and no other material's, passivant's or step's energy was checked. On SiO₂ on strained Si₀.₇₅Ge₀.₂₅(001): The disorder of so small a cell leaves a built-in field of about 0.5 V/nm in the film, in HSE06, which shifts its levels with depth. The alloy's order has two planes of pure Si and two of half Ge in turn, which a trend with depth will follow. The three planes beside interface 2 have no Ge."], "members": [{"member": "one of the stack's own O atoms, at O144, 0.3 Å into the Si₀.₇₅Ge₀.₂₅ from interface 1, strained Si₀.₇₅Ge₀.₂₅(001) under SiO₂", "note": "In HSE06 the path passes a well of at least 0.31 eV, so it is more than one step, and only one of its tops was climbed.", "HSE06": 0.17, "HISS": 0.21, "r²SCAN": 0.29}, {"member": "one of the stack's own O atoms, at O155, 0.5 Å into the amorphous SiO₂ from interface 2, strained Si₀.₇₅Ge₀.₂₅(001) under SiO₂", "note": "In HSE06 and r²SCAN the program warned that an end may lie above its minimum, which would make the barrier from it too low. In HSE06 the path passes a well of at least 0.31 eV, so it is more than one step, and only one of its tops was climbed. In r²SCAN another route's start, with the reactants placed otherwise, lies 0.17 eV under this one's, so the barrier from there is that much higher.", "HSE06": 0.1, "HISS": 0.16, "r²SCAN": 0.24}, {"member": "one of the stack's own O atoms, at O190, 0.5 Å into the amorphous SiO₂ from interface 1, strained Si₀.₇₅Ge₀.₂₅(001) under SiO₂", "note": "In r²SCAN another route's start, with the reactants placed otherwise, lies 0.11 eV under this one's, so the barrier from there is that much higher.", "HSE06": 0.07, "HISS": 0.11, "r²SCAN": 0.2}, {"member": "one of the stack's own O atoms, at O205, 0.2 Å into the Si₀.₇₅Ge₀.₂₅ from interface 2, strained Si₀.₇₅Ge₀.₂₅(001) under SiO₂", "note": "In HSE06 the path passes a well of at least 0.60 eV, so it is more than one step, and only one of its tops was climbed. In r²SCAN the path passes a well of at least 0.59 eV, so it is more than one step, and only one of its tops was climbed.", "HSE06": -0.06, "HISS": 0.0, "r²SCAN": 0.09}], "agreement": {"margin": 0.05, "all methods": {"on_each_member's_sign": {"agree": 3, "disagree": 1}, "on_each_pair's_order": {"agree": 4, "disagree": 0, "too_close_to_tell": 2}}, "HISS against HSE06": {"on_each_member's_sign": {"agree": 3, "disagree": 0, "too_close_to_tell": 1}, "on_each_pair's_order": {"agree": 4, "disagree": 0, "too_close_to_tell": 2}, "mean_difference": 0.05, "mean_absolute_difference_as_percent_of_the_mean_size": 50.0, "mean_absolute_difference_in_changes_between_members_as_percent_of_their_mean_size": 11.1}, "r²SCAN against HSE06": {"on_each_member's_sign": {"agree": 3, "disagree": 1}, "on_each_pair's_order": {"agree": 4, "disagree": 0, "too_close_to_tell": 2}, "mean_difference": 0.135, "mean_absolute_difference_as_percent_of_the_mean_size": 135.0, "mean_absolute_difference_in_changes_between_members_as_percent_of_their_mean_size": 13.9}}}]}